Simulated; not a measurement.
{"formula": "CaRhO3", "space_group": "Cmcm", "property": "electric field gradients and quadrupole couplings", "method": {"name": "r²SCAN", "program": "dft", "known_error": "In our tests on 74 crystals, none a known magnet or with a U, 83 quadrupole couplings lay typically 10% from the measured ones, but small ones can be far off, and in four salts with nearly degenerate d orbitals Fe's Mössbauer splittings were mostly 1.6 to 3 times too large."}, "notes": ["The gradients are for atoms at rest. Vzz is the tensor's principal value of largest size. A coupling is the size of eQVzz/h, for the isotope's tabulated quadrupole moment Q (Stone, IAEA, INDC(NDS)-0833, 2021). A site's number counts its element's sites in the structure's order.", "The gradients are those of the magnetic state, whose order, uneven filling of the orbitals or slight distortion can give a site a gradient or an asymmetry that the structure's symmetry forbids. Where it makes a site's atoms differ, the largest is given. An NQR line leaves out the hyperfine field of that order, which would split it.", "The remaining notes are on the crystal's structure and ground state.", "Without a U, r²SCAN can turn an insulating oxide or halide with moments into a metal.", "r²SCAN can give a metal moments that are too large, or that the real one lacks, and can choose the wrong order."], "caution": "Some of these results are doubtful; see the notes after them.", "structure": {"cell": {"a": 3.107, "b": 9.797, "c": 7.284}, "sites": [["Ca", "4c", 0, 0.2502, 0.25], ["Rh", "4a", 0, 0, 0], ["O", "4c", 0, 0.9245, 0.25], ["O", "8f", 0, 0.3731, 0.552]], "relaxed_in": "r²SCAN", "starting_structure": "a calculated one from the Materials Project"}, "values": {"sites": {"Ca": {"Vzz_1e21_V_per_m2": 0.65, "asymmetry": 0.63, "isotope": "43Ca", "quadrupole_coupling_size_MHz": 0.639, "highest_NQR_line_MHz": 0.131}, "Rh": {"Vzz_1e21_V_per_m2": -5.34, "asymmetry": 0.16}, "O1": {"Vzz_1e21_V_per_m2": 9.12, "asymmetry": 0.39, "Vzz_axis": "along c", "isotope": "17O", "quadrupole_coupling_size_MHz": 5.65, "highest_NQR_line_MHz": 1.65}, "O2": {"Vzz_1e21_V_per_m2": -7.65, "asymmetry": 0.73, "Vzz_axis": "at 89° to its shortest bond (to Rh)", "isotope": "17O", "quadrupole_coupling_size_MHz": 4.73, "highest_NQR_line_MHz": 1.31}}}, "ground_state": {"method": "r²SCAN", "program": "dft", "energy_above_hull_meV_per_atom": 0, "magnetic_order": "ferromagnetic", "kind_of_order_is_decided_in_this_method": false}, "notes_on_the_results": {"notes": ["By Löwdin's projections, O1's p orbital along the axis of Vzz holds 1.50 electrons, and the two across it 1.70 each on average; O2's p orbital along the axis of Vzz holds 1.75 electrons, and the two across it 1.58 each on average. These counts move charge from anions to cations, so they compare only between sites with like neighbours, and to about 0.03 electron. They can explain a change of tens of percent in a gradient, but no smaller one.", "At Ca and Rh, a coarser mesh of k-points may change the gradient by up to a quarter, or by 0.04 × 10²¹ V/m² where it is small.", "The remaining notes are on the crystal's structure and ground state.", "The magnetic order is undecided, since the lowest states are too close to rank with confidence.", "The ground state leaves out spin–orbit coupling, which is strong on Rh, and can change or remove the moments, and with them the order and any gap."]}, "run_times": {"this_property": ["r²SCAN single point with electric field gradients, 2 runs (10 atoms, spin-polarised): 27 s (1,800 k-points) and 36 s (3,456 k-points) on 16 vCPUs (AMD EPYC).", "r²SCAN single point (10 atoms, 864 k-points, spin-polarised): 56 s on 16 vCPUs (AMD EPYC).", "Together these used 32 vCPU-minutes."]}}